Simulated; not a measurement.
{"formula": "Li2Si3O7", "space_group": "Pbcm", "property": "large polarons", "method": {"name": "r²SCAN, by Fröhlich's model and Feynman's solution of it, from the band masses, the Born charges and the vibrations at Γ", "program": "dft", "known_error": "In our tests on six simple semiconductors and halides, the electrons' coupling lay within 20% of the value that follows from measurements in five (listed by Devreese, arXiv:cond-mat/0004497) and was half of it in CuCl (whose measured phonon we took from memory), and holes, edges of d or f bands and compounds of Pb, Bi or Po weren't tested."}, "notes": ["Masses are in electron masses, at the polar phonons' energy from each band edge, and α is the Fröhlich coupling. The model leaves out short-range forces, which can trap a carrier whatever its α.", "Here k is in the reciprocal vectors of the cell that is given.", "The remaining notes are on the crystal's structure and ground state.", "The gap in r²SCAN is typically 20 to 30% too narrow, by our tests."], "structure": {"cell": {"a": 5.977, "b": 4.87, "c": 19.673}, "sites": [["Li", "8e", 0.1446, 0.0595, 0.0438], ["Si", "4d", 0.1514, 0.5824, 0.25], ["Si", "8e", 0.3536, 0.5546, 0.1039], ["O", "4d", 0.0758, 0.9011, 0.25], ["O", "8e", 0.1602, 0.0458, 0.5552], ["O", "8e", 0.2995, 0.5154, 0.1839], ["O", "8e", 0.4121, 0.6186, 0.5899]], "relaxed_in": "r²SCAN", "starting_structure": "a measured one from the Crystallography Open Database"}, "values": {"electron_frohlich_coupling": 1.86, "electron_polaron_binding_meV": 188, "electron_polaron_mass_m_e": 0.83, "hole_frohlich_coupling": null, "hole_polaron_binding_meV": null, "hole_polaron_mass_m_e": null, "mean_longitudinal_polar_phonon_meV": 98}, "ground_state": {"method": "r²SCAN", "program": "dft", "energy_above_hull_meV_per_atom": 1, "magnetic_order": "none"}, "notes_on_the_results": {"notes": ["ε∞ is 2.36 and ε₀ is 4.65, and 1/ε∞ − 1/ε₀, as a mean over directions, is 0.208. The longitudinal polar modes that screen most lie between 64 and 153 meV.", "Electrons, at Γ: the conductivity mass is 0.58, and α uses ⟨√m⟩² = 0.56. Summed over the polar modes, α is 1.86, and with a mean phonon of 98 meV the length √(ħ/2mω) is 8.4 Å. The polaron is bound by 188 meV, and its mass is 0.83.", "Holes, at a point near k = (0.5, 0.33, 0): the conductivity mass is 13, and α uses ⟨√m⟩² = 7.6. Summed over the polar modes, α is 6.87, and with a mean phonon of 98 meV the length √(ħ/2mω) is 2.3 Å. The polaron is bound by 779 meV, and its mass is 280. With the band's anisotropy, the coupling adds to the polaron's mass, to first order, as α = 9.26 would in a round band. By direction and band, the masses run from about 2.7 to 35 or more, so one mass stands for them only roughly. The polaron's binding and mass are unsure, since so strongly coupled a carrier may well trap itself and hop, which a large polaron's model doesn't describe. The conductivity mass and the polaron's mass are unsure, since they depend on how the band is interpolated and averaged between the calculated directions. None of these numbers for the holes counts as a value, since in r²SCAN another valley at a point near k = (0.29, 0.41, 0), or a flat stretch of the band, lies within 0.05 eV of their edge, and the model leaves that out.", "Each band within 0.12 eV of an edge is calculated out to 0.4 Å⁻¹ from it, and interpolated smoothly between the calculated directions. The conductivity mass is from the carriers' mean squared speed in those bands, by Boltzmann's weights. Their kT is set to two fifths of the phonons' energy, so that a parabolic band's current would be carried at that energy.", "For the coupling and the range of masses, a band is taken as a parabola in each direction, which understates α and the polaron's mass where it flattens further out. Where it doesn't reach the phonons' energy, the parabola is fitted where it comes nearest to that, and is rough. In the coupling, a split-off band counts by its Boltzmann factor at 300 K, or is left out if it's over 0.04 eV away and flat in some direction. A polaron's mass is the conductivity mass times the factor that Feynman's whole solution gives for the ellipsoid that best fits its band."]}, "run_times": {"this_property": ["r²SCAN DFPT Γ-point phonons, permittivity and Born charges with their ground state (48 atoms, 16 k-points, further k-points of its own for the field's response): 66 s on 16 vCPUs (AMD EPYC).", "r²SCAN single point with band energies, 5 runs (48 atoms, 16 k-points): from 7 s (bands at 6 k-points) to 36 s (bands at 99 k-points) on 16 vCPUs (Intel Xeon), summing to 1.7 min.", "r²SCAN single point with band energies (48 atoms, 16 k-points, bands at 1 k-point): 34 s on 4 vCPUs (Intel Xeon).", "Together these used 47 vCPU-minutes."]}}